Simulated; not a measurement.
{"formula": "Y3AgIn3", "space_group": "C2/m", "property": "electric field gradients and quadrupole couplings", "method": {"name": "r²SCAN", "program": "dft", "known_error": "In our tests on 74 crystals, 83 quadrupole couplings of various elements lay typically 10% from the measured ones, and within 25% four times in five, though small ones can be far off."}, "notes": ["The gradients are for atoms at rest. Vzz is the tensor's principal value of largest size. A coupling is the size of eQVzz/h, for the isotope's tabulated quadrupole moment Q (Stone, IAEA, INDC(NDS)-0833, 2021). A site's number counts its element's sites in the structure's order.", "Spin–orbit coupling is left out, which can move the gradients at and beside In. In our tests it moved some heavy elements' by next to nothing, and Bi's in Bi₂Se₃ by over half."], "caution": "Some of these results are doubtful; see the notes after them.", "values": {"sites": {"Y1": {"Vzz_1e21_V_per_m2": 3.76, "asymmetry": 0.25}, "Y2": {"Vzz_1e21_V_per_m2": 1.7, "asymmetry": 0.52}, "Y3": {"Vzz_1e21_V_per_m2": 3.41, "asymmetry": 0.65}, "Ag": {"Vzz_1e21_V_per_m2": 6.37, "asymmetry": 0.03}, "In1": {"Vzz_1e21_V_per_m2": 9.78, "asymmetry": 0.42, "Vzz_axis": "at 77° to its shortest bond (to Ag)", "isotope": "115In", "quadrupole_coupling_size_MHz": 182, "highest_NQR_line_MHz": 30.0}, "In2": {"Vzz_1e21_V_per_m2": -6.69, "asymmetry": 1.0, "isotope": "115In", "quadrupole_coupling_size_MHz": 125, "highest_NQR_line_MHz": 19.0}, "In3": {"Vzz_1e21_V_per_m2": 7.32, "asymmetry": 0.58, "Vzz_axis": "at 63° to its shortest bond (to Ag)", "isotope": "115In", "quadrupole_coupling_size_MHz": 137, "highest_NQR_line_MHz": 22.1}}}, "structure": {"cell": {"a": 11.228, "b": 4.632, "c": 15.035, "beta": 109.17}, "sites": [["Y", "4i", 0.0377, 0, 0.3837], ["Y", "4i", 0.1005, 0, 0.9225], ["Y", "4i", 0.2321, 0, 0.2266], ["Ag", "4i", 0.259, 0, 0.6125], ["In", "4i", 0.3658, 0, 0.4536], ["In", "4i", 0.382, 0, 0.9245], ["In", "4i", 0.4819, 0, 0.768]], "relaxed_in": "r²SCAN", "starting_structure": "a calculated one from the Alexandria database"}, "ground_state": {"method": "r²SCAN", "program": "dft", "energy_above_hull_meV_per_atom": 18, "magnetic_order": "none"}, "notes_on_the_results": {"notes": ["By Löwdin's projections, In1's p orbital along the axis of Vzz holds 0.81 electrons, and the two across it 0.94 each on average; In2's p orbital along the axis of Vzz holds 0.98 electrons, and the two across it 0.83 each on average; In3's p orbital along the axis of Vzz holds 0.77 electrons, and the two across it 0.98 each on average. These counts move charge from anions to cations, so they compare only between sites with like neighbours, and to about 0.03 electron. In our tests such counts followed large changes of a gradient, but not always those of about 10%.", "At Y1, Y2, Y3 and Ag, a coarser mesh of k-points may change the gradient by up to a quarter, or by 0.04 × 10²¹ V/m² where it is small.", "Where the asymmetry is near 1, Vzz's sign and axis say little."]}, "run_times": {"this_property": ["r²SCAN single point with electric field gradients, 2 runs (14 atoms): 10 s (288 k-points) and 27 s (540 k-points) on 16 vCPUs (AMD EPYC).", "r²SCAN single point (14 atoms, 288 k-points): 35 s on 16 vCPUs (Intel Xeon).", "Together these used 19 vCPU-minutes."]}}